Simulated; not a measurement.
{"formula": "Rb2NpBr2Cl4", "space_group": "I4/mmm", "property": "refractive index and optical absorption", "method": {"name": "r²SCAN+rVV10 by independent particles, moved to HSE06's gap, without excitons, local fields, phonons or spin–orbit coupling", "program": "dft", "known_error": "We have no test on magnets, and in our tests on 54 other crystals with direct gaps over 1.2 eV, it missed the refractive index measured below the gap by 3% on average."}, "notes": ["In a magnet one shift for all transitions is crude, and those within an ion's own shell, which colour many such crystals, are missing. With Np, spin–orbit coupling could lower the edge by anything from almost nothing to about 1.2 eV, and no value from this spectrum is corrected for that. If p, d or f levels of Np form a band edge, spin–orbit coupling mixes them, which can brighten a weak or forbidden transition, though not one that parity forbids, and can shrink the spread between polarisations. r²SCAN+rVV10 misplaces the f levels of Np, so the transitions from or to them are unreliable.", "Spin–orbit coupling, which is left out, splits a partly filled f shell, and may change the gap and this spectrum markedly.", "The onsets share the error of HSE06's gap. We have no test on such magnets, and in our tests on four magnetic dioxides of actinides HSE06 missed the measured gap by 0.3 eV on average.", "The remaining notes are on the crystal's structure and ground state.", "A partly filled 5f shell has several states in r²SCAN, and a calculation can end in one that is up to 0.1 eV per atom above the lowest, with another gap and another ranking of the magnetic orders.", "The ground state's moments on neptunium are the spins alone, without the orbital moments that spin–orbit coupling brings. The real moments on neptunium, and their order, may be quite different, or they may vanish.", "r²SCAN puts the filled 5f levels of neptunium too high and the empty ones too low, so the real gap may be much wider than r²SCAN's, as it was by 1.5 to 2 eV in our tests of three dioxides.", "With spin–orbit coupling a gap in r²SCAN+rVV10 is usually too narrow, so it needn't be nearer the real one than the gap without.", "r²SCAN+rVV10 can choose the wrong magnetic order, or give one to a crystal that really has none."], "caution": "Some of these results are doubtful; see the notes after them.", "values": {"refractive_index_at_long_wavelengths": 1.74, "electronic_permittivity": 3.03, "refractive_index_at_589_nm": 1.77, "refractive_index_at_589_nm_by_polarisation": {"across c": 1.76, "along c": 1.79}, "birefringence_at_long_wavelengths": 0.026, "birefringence_at_589_nm": 0.031, "abbe_number": 34, "onset_of_direct_absorption_at_1_per_μm_eV": 3.74, "onset_above_band_gap_eV": 0.12, "onset_of_direct_absorption_at_10_per_μm_eV": 4.94, "direct_absorption_at_589_nm_per_μm": 0, "efficiency_of_an_ideal_solar_cell_0.5_μm_thick_by_direct_absorption_percent": 0.2}, "structure": {"cell": {"a": 7.339, "c": 10.645}, "sites": [["Rb", "4d", 0, 0.5, 0.25], ["Np", "2a", 0, 0, 0], ["Br", "4e", 0, 0, 0.2593], ["Cl", "8h", 0.2494, 0.2494, 0]], "relaxed_in": "r²SCAN+rVV10", "starting_structure": "a calculated one from the Alexandria database"}, "ground_state": {"method": "r²SCAN+rVV10", "program": "dft", "energy_above_hull_meV_per_atom": 7, "magnetic_order": "antiferromagnetic", "kind_of_order_is_decided_in_this_method": false}, "notes_on_the_results": {"notes": ["Every transition is moved up by 1.76 eV, which makes the least direct gap 3.63 eV, as in HSE06. That is also its band gap.", "The transition across r²SCAN+rVV10's least direct gap is forbidden or nearly so: its Kane energy 2|p|²/m is under 0.01 eV. The first transition at that point whose mean Kane energy is 1 eV or more lies 2.81 eV higher.", "Some polarisation reaches 1 per μm at 3.73 eV, but from 3.80 to 4.47 eV none does, and only at 4.51 eV do they all. By axis, it is first reached at 3.73 eV across c and 4.51 eV along c. In between, the strongest absorption falls back to 0.00 per μm, at 4.31 eV.", "Up to 11 eV, the mean ε₂, smoothed by 0.1 eV, has peaks of 0.69 at 5.0 eV, 3.6 at 6.4 eV, 3.0 at 8.6 eV and 4.2 at 10.6 eV.", "A weaker band lies below the main absorption, and the onset at 1 per μm may be either's.", "The remaining notes are on the crystal's structure and ground state.", "Its orders lie further apart than couplings of spins could put them, mostly by their fillings of the 5f orbitals, so the order is in doubt."]}, "run_times": {"this_property": ["HSE06 single point with band energies (18 atoms, 18 k-points, bands at 5 k-points, spin-polarised): 8.2 min on 16 vCPUs (Intel Xeon).", "HSE06 single point with band energies (18 atoms, 18 k-points, bands at 5 k-points, spin-polarised): 4.0 min on 32 vCPUs (Intel Xeon).", "PBEsol+U single point, 2 runs (18 atoms, 4 k-points, spin-polarised): 13 to 14 s each on 4 vCPUs (Intel Xeon).", "PBEsol+U search for the lowest filling of the orbitals (18 atoms, 4 k-points, spin-polarised, light settings): 3.0 min on 4 vCPUs (Intel Xeon).", "r²SCAN+rVV10 single point with independent-particle optics, 2 runs (18 atoms, 64 k-points, spin-polarised): 45 s (1 k-point for the optics, 59 empty bands) and 3.1 min (124 empty bands, k·p interpolation between the k-points) on 16 vCPUs.", "Together these used 5.5 vCPU-hours."]}}